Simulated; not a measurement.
{"formula": "MoF4", "space_group": "P1", "property": "effective masses", "method": {"name": "r²SCAN+U+rVV10 without spin–orbit coupling or phonons, as the bare bands' conductivity masses, averaged over each edge's carriers at 300 K", "program": "The DFT code and BoltzTraP2 26.3.1"}, "notes": ["The layers lie in the ab plane.", "A carrier's mass is the harmonic mean over directions.", "The distance to the next band is the least at one k-point, among the states within 0.1 eV of the edge.", "The moments are held in their order, which a real crystal may have lost at 300 K. Another order, even of nearly the same energy, can halve or double a heavy mass.", "Values are capped at 50 mₑ. A heavier mass is only rough, and the interpolation's noise can make it far too light.", "These masses can depend strongly on the U, and with the same U two codes differed by a quarter in one of our tests. Real carriers in such a crystal may hop as small polarons, which are left out.", "The remaining notes are on the crystal's structure and ground state.", "r²SCAN+U+rVV10 can choose the wrong magnetic order, or give one to a crystal that really has none."], "caution": "Some of these results are doubtful; see the notes after them.", "values": {"electron_mass_mₑ": 11, "electron_masses_by_direction_mₑ": {"along b": 3.6, "at 17° from the normal to the ab plane": "over 50", "at 3° from the normal to the bc plane": "over 50"}, "electron_mass_within_layers_mₑ": 7.2, "electron_density_of_states_mass_mₑ": 15, "effective_density_of_conduction_states_at_300_K_per_cm3": 1.4e+21, "distance_to_the_next_conduction_band_of_its_spin_eV": 0.47, "hole_mass_mₑ": 10, "hole_masses_by_direction_mₑ": {"along b": 5.0, "at 15° from the normal to the ab plane": 11, "normal to the bc plane": "over 50"}, "hole_mass_within_layers_mₑ": 9.4, "hole_density_of_states_mass_mₑ": 8.2, "effective_density_of_valence_states_at_300_K_per_cm3": 5.8e+20, "distance_to_the_next_valence_band_of_its_spin_eV": 0.32}, "structure": {"cell": {"a": 4.915, "b": 5.225, "c": 5.574, "alpha": 117.47, "beta": 102.42, "gamma": 90.01}, "sites": [["Mo", "1a", 0, 0, 0], ["Mo", "1a", 0.4451, 0.5024, 0.0048], ["F", "1a", 0.1661, 0.6352, 0.7659], ["F", "1a", 0.1656, 0.136, 0.7656], ["F", "1a", 0.2741, 0.3773, 0.2508], ["F", "1a", 0.287, 0.8777, 0.251], ["F", "1a", 0.6153, 0.3559, 0.7105], ["F", "1a", 0.6915, 0.8492, 0.6977], ["F", "1a", 0.7554, 0.3244, 0.1664], ["F", "1a", 0.7676, 0.8293, 0.1669]], "relaxed_in": "r²SCAN+U+rVV10 (U = 2.7 eV on Mo)", "starting_structure": "a calculated one from the Materials Project"}, "ground_state": {"method": "r²SCAN+U+rVV10", "program": "dft", "energy_above_hull_meV_per_atom": 22, "magnetic_order": "antiferromagnetic"}, "notes_on_the_results": {"notes": ["Electrons: 3.59 mₑ along b, 330 at 17° from the normal to the ab plane and 1500 at 3° from the normal to the bc plane, with a harmonic mean of 10.6. Within the layers the mass runs from 3.59 mₑ along b to 1200 along a, with a harmonic mean of 7.15, or 6.70 with the heavier counted as 50. Their density-of-states mass, with all bands and valleys, is 14.6 mₑ. At the edge's own wavevector, the next band of its spin lies 0.79 eV higher. Among the states within 0.1 eV of the edge, that vertical distance falls to about 0.47 eV.", "Holes: 5.05 mₑ along b, 10.9 at 15° from the normal to the ab plane and 100 normal to the bc plane, with a harmonic mean of 10.0. Within the layers the mass runs from 5.05 mₑ along b to 65 along a, with a harmonic mean of 9.38, or 9.18 with the heavier counted as 50. Their density-of-states mass, with all bands and valleys, is 8.15 mₑ. At the edge's own wavevector, the next band of its spin lies 0.38 eV lower. Among the states within 0.1 eV of the edge, that vertical distance falls to about 0.32 eV.", "The magnetic cell is twice as large as the crystal's primitive cell. That folds the bands, so the next band can be the same one, brought from another wavevector.", "The remaining notes are on the crystal's structure and ground state.", "The crystal's relaxation moved far from the starting structure.", "The crystal's structure is within 0.1 Å of space group Cm.", "Another structure of this formula, one built by analogy with a form of CrF₄, in space group C2/c, lies 8 meV per atom below the crystal.", "The gap in r²SCAN+U+rVV10 may be too narrow, but a U on Mo or W can also open a gap in a crystal that is really a metal.", "A U works against bonds between atoms of Mo or W, and favours moments in their place: in our tests with r²SCAN, it removed the pairs of MoO₂'s measured structure, and took the real La₂Mo₂O₇ from 9 to 67 meV per atom above the hull. Here such atoms have moments and lie near enough to bond, so those moments, the structure and any gap may be false, and the crystal may seem more stable than it is."], "on_the_method": {"known_error": "We have no test on magnets or on bands as narrow as its electrons' and holes', whose masses depend strongly on the functional and the U, and whose real carriers often hop as small polarons."}}, "run_times": {"this_property": ["r²SCAN+U+rVV10 single point with band energies, 4 runs (20 atoms, 192 k-points, spin-polarised): from 48 s (bands at 127 k-points) to 85 s (bands at 320 k-points) on 16 vCPUs (AMD EPYC), summing to 4.6 min.", "BoltzTraP2, band interpolation and Boltzmann transport (20 atoms, 8 bands, 383 irreducible k-points): 5 s on 4 vCPUs (Intel Xeon).", "Together these used 73 vCPU-minutes."]}}